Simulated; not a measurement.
{"formula": "Ba4BiAsO", "space_group": "I4mm", "property": "refractive index and optical absorption", "method": {"name": "r²SCAN with spin–orbit coupling, by independent particles, with the shift that would give HSE06's gap without the coupling, and without excitons, local fields or phonons", "program": "dft", "known_error": "In our tests it missed 15 measured gaps of compounds of Tl, Pb or Bi by 0.4 eV on average, mostly too low, and eight refractive indices were 4% too high."}, "notes": ["Each transition is smeared by 0.1 eV, which limits how well an onset is placed.", "The remaining notes are on the crystal's structure and ground state.", "The ground state's two gaps alone don't show whether spin–orbit coupling has inverted the bands.", "Without spin–orbit coupling, the gap in r²SCAN+rVV10 of a compound of Pb, Bi or Po can be far wider than the real one, as it is in PbTe and Bi₂Te₃.", "With spin–orbit coupling a gap in r²SCAN+rVV10 is usually too narrow, unless the bands are inverted, so it needn't be nearer the real one than the gap without."], "caution": "Some of these results are doubtful; see the notes after them.", "structure": {"cell": {"a": 5.169, "c": 18.385}, "sites": [["Ba", "2a", 0, 0, 0], ["Ba", "2a", 0, 0, 0.3566], ["Ba", "4b", 0, 0.5, 0.1608], ["Bi", "2a", 0, 0, 0.8048], ["As", "2a", 0, 0, 0.5341], ["O", "2a", 0, 0, 0.1395]], "relaxed_in": "r²SCAN+rVV10", "starting_structure": "a calculated one, made by putting other elements into a structure from the Materials Project or the Crystallography Open Database and relaxing it with the learned potential PET-OMat"}, "values": {"refractive_index_at_long_wavelengths": 2.9, "electronic_permittivity": 8.44, "refractive_index_at_589_nm": 3.44, "refractive_index_at_589_nm_by_polarisation": {"across c": 3.36, "along c": 3.59}, "birefringence_at_long_wavelengths": 0.081, "birefringence_at_589_nm": 0.228, "abbe_number": null, "onset_of_direct_absorption_at_1_per_μm_eV": 0.85, "onset_above_band_gap_eV": 0.1, "onset_of_direct_absorption_at_10_per_μm_eV": 1.98, "direct_absorption_at_589_nm_per_μm": 13, "efficiency_of_an_ideal_solar_cell_0.5_μm_thick_by_direct_absorption_percent": 22.5}, "ground_state": {"method": "r²SCAN+rVV10", "program": "dft", "energy_above_hull_meV_per_atom": 0, "magnetic_order": "none"}, "notes_on_the_results": {"notes": ["Every transition is moved up by 0.22 eV, which without the coupling would make the least direct gap 1.12 eV, as in HSE06. The coupling narrows r²SCAN's least direct gap by 0.37 eV, to 0.54 eV, which the shift makes 0.75 eV. It narrows r²SCAN's band gap by 0.37 eV, and the same change turns the 1.12 eV in HSE06 into 0.75 eV.", "Some polarisation reaches 1 per μm at 0.80 eV, and at 1.47 eV all of them do, a spread of 0.67 eV. By axis, it is first reached at 0.80 eV across c and 1.47 eV along c.", "Up to 8 eV, the mean ε₂, smoothed, has a peak of 9.0 at 2.7 eV.", "Light of 589 nm lies above the direct gap, so the index there is the real part of a complex one, which we haven't tested and which can change fast with the wavelength. The mean index rises by 0.0291 from 656 to 486 nm, for an Abbe number of 84.2, which doesn't count, since the crystal absorbs at or near those wavelengths.", "Sunlight (AM1.5G) offers 57.5 mA/cm² above the band gap of 0.75 eV, of which a film 500 nm thick on a mirror, with no reflection at its front, absorbs 51.8. With only the radiative loss of a perfect absorber with that gap, a film's efficiency would be 22.5%.", "Without the coupling, by the same functional and shift, absorption would reach 1 per μm at 1.16 eV, which is 0.04 eV above its band gap of 1.12 eV; the spread between polarisations would be 0.62 eV; at 589 nm the absorption would be 8.9 per μm and the index 3.44; a film's efficiency would be 31.5%.", "The coupling could be strong enough here to have inverted the bands, which this crystal's symmetry wouldn't show. If it has, this isn't an ordinary insulator's spectrum."]}, "run_times": {"this_property": ["r²SCAN single point, 2 runs (7 atoms): 7 s (75 k-points) and 9 s (147 k-points) on 4 vCPUs (Intel Xeon 6975P-C).", "r²SCAN single point with band energies, 2 runs (7 atoms, 100 k-points): 9 s (bands at 3 k-points) and 23 s (bands at 61 k-points) on 4 vCPUs (Intel Xeon 6975P-C).", "HSE06 single point (7 atoms, 64 k-points): 26 s on 16 vCPUs (Intel Xeon).", "r²SCAN+SOC single point with band energies (7 atoms, 64 k-points, with a search for the band edges over many further k-points): 20 s on 16 vCPUs (Intel Xeon).", "r²SCAN+SOC ground state and band symmetries (7 atoms, 6×6×6 k-mesh): 60 s on 16 vCPUs (Intel Xeon).", "r²SCAN+SOC single point with independent-particle optics (7 atoms, 147 k-points, 9,408-point k-mesh for the optics, 126 empty bands): 22 min on 32 vCPUs (AMD EPYC).", "r²SCAN single point with independent-particle optics (7 atoms, 147 k-points, 9,408-point k-mesh for the optics, 63 empty bands): 4.9 min on 16 vCPUs (AMD EPYC).", "r²SCAN single point with independent-particle optics (7 atoms, 147 k-points, 63 empty bands): 3.5 min on 4 vCPUs (AMD EPYC).", "Together these used 14 vCPU-hours."]}}